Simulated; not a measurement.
{"material": "amorphous SiO₂/largely crystalline HfO₂ with an oxide layer of Rb", "family": "dipole layers between amorphous silica and largely crystalline hafnia", "design": {"dopant": "Rb", "codopant": null, "share": 50}, "added_cations_1e14_per_cm2": {"Rb": 7.26}, "method": "Learned potentials made this structure. NEP89 quenched the two films, and PET-MAD relaxed them, and then, with every mass set to 25 u, melted the middle of the stack at 5000 K, held it at 3200 K for 4.5 ps, cooled it to 1400 K in 9 ps and then to 100 K, and relaxed it. r²SCAN at 500 eV (PAW, Γ point, dipole correction) then relaxed it for up to 12 steps, towards 0.12 eV/Å. Atoms tagged 0 stayed where the potentials put them, and those tagged 2 moved as one body. The undoped stacks' and crystalline oxides' values were calculated beforehand in the DFT code, with the same PAW files. A threshold shift is the vacuum step of a blank, which is the same stack with a layer of HfO₂, less this stack's.", "check_against_measurements": "This method missed its check: for six elements, differences between mean shifts were 0.32 V off, where 0.25 was allowed and predicting no change gives 0.44. That supports a large change's direction, and not its size. The other quantities are unchecked. No measured shift was compared for Rb.", "limits": "There is no silicon channel, gate metal or fixed charge, and the layer was put at the interface by hand. The potentials have no explicit long-range electrostatics. PET-MAD's energies favour large dipoles more than r²SCAN's do, so it probably exaggerates differences between layers. The slab's free faces can set its gap. The melt's height is fixed by an assumed volume for each oxide, which the added thickness mostly repeats.", "note": "This is one small glass. Its step scatters from glass to glass by 0.6 to 1.2 V, depending on the layer, so only the mean of many is a prediction. A state's shares are as the DFT code divides it among the atoms, and another division would give other shares.", "zero_of_the_shifts": "The blank only adds HfO₂ to HfO₂, which should shift nothing, yet its vacuum step lies 0.26 ± 0.05 V from that of the stack with no layer, for an unknown cause. So the zero of these shifts is unsure by about that much, and those from the blank were mostly more negative than the measured ones.", "threshold_shift_of_all_cells_V": {"mean": -2.166, "standard_error": 0.126, "cells": 112, "mean_from_the_stack_with_no_layer": -1.906}, "r2SCAN": {"vacuum_step_hafnia_less_silica_eV": 0.153, "slab_gap_eV": 3.621, "highest_filled_state_shares": {"O": 0.94, "Si": 0.0, "Hf": 0.04, "Rb": 0.02}, "lowest_empty_state_shares": {"O": 0.66, "Si": 0.28, "Hf": 0.01, "Rb": 0.06}, "threshold_shift_V": -1.18, "largest_force_left_eV_per_angstrom": 0.274, "dopants": {"Rb": {"effective_coordination_number": 5.81, "oxygen_bond_angstrom": 2.936, "share_of_its_oxygens_on_Si": 0.76, "share_of_its_oxygens_on_Hf": 0.33}}, "Si_O_Si_bridges": 44, "oxygens_on_one_Si": 8, "O_O_bonds": 0}, "structure_from_the_learned_potentials": {"cell_angstrom": [10.5, 10.5, 29.0], "elements": "O Si O Si O O O O O O Si O Si O O O O Si O Si O O O Si O O Si O O O O Si Si Si O O Si O Si O O O O O O O Si Si Si O Si O Si Si O Si O O O O Si O Si Si O O O O O O Si O O Hf O O O O O O O Hf O O Hf O O Hf Hf Hf Hf O O O O O Hf O O O O O Hf O Hf Hf Hf O Hf O Hf Hf O O O Hf O Hf Hf O O O O Hf O O O O O O Hf O O Hf O O Hf O O Hf Hf O O O O Rb Rb Rb O O O Rb Rb Rb Rb Rb", "tags": "100011000101101101011011100110011111000111001110001001111000010000000100112112122211122211122211212112212121122112112112212212222112221121122211111111111111", "positions_angstrom": [[1.038, 3.216, 10.028], [8.499, 0.38, 6.26], [6.005, 5.307, 7.852], [9.253, 5.872, 6.795], [3.653, 2.994, 12.01], [6.878, 3.588, 9.783], [2.183, 1.842, 8.041], [8.112, 10.235, 7.703], [0.698, 2.908, 6.12], [6.874, 1.1, 9.474], [9.8, 2.844, 6.968], [7.614, 5.062, 12.185], [0.958, 1.862, 9.149], [5.594, 0.103, 7.234], [6.231, 6.806, 13.723], [1.115, 0.533, 10.063], [1.512, 9.627, 7.709], [7.122, 8.384, 10.752], [10.091, 1.973, 8.304], [9.73, 7.194, 9.504], [4.354, 4.091, 9.635], [7.318, 10.379, 5.248], [9.093, 3.507, 13.964], [6.284, 6.048, 12.337], [6.128, 7.126, 11.088], [7.854, 5.862, 5.963], [1.434, 7.113, 5.946], [0.174, 5.906, 9.859], [2.651, 8.723, 9.69], [1.994, 0.681, 5.68], [9.397, 4.352, 7.334], [1.227, 9.38, 10.414], [7.071, 2.211, 10.661], [3.813, 4.391, 11.173], [1.275, 9.24, 11.968], [5.86, 1.807, 11.66], [5.011, 2.874, 6.045], [5.503, 6.865, 5.745], [4.252, 7.87, 5.753], [6.435, 9.062, 9.352], [4.131, 1.066, 13.631], [4.846, 5.262, 12.031], [9.069, 6.907, 8.059], [4.816, 9.271, 5.037], [0.096, 8.554, 9.599], [8.505, 7.493, 10.479], [3.758, 0.809, 15.236], [2.5, 8.381, 8.101], [2.096, 2.129, 6.436], [8.59, 2.023, 6.238], [4.926, 2.348, 12.924], [5.71, 4.23, 5.464], [5.738, 3.947, 8.728], [0.795, 4.682, 10.726], [10.247, 4.482, 11.931], [8.751, 3.906, 12.487], [2.325, 5.097, 11.156], [1.685, 7.072, 7.565], [0.053, 6.23, 5.827], [9.991, 10.393, 5.954], [1.025, 9.971, 6.179], [7.354, 9.384, 11.936], [6.66, 10.376, 8.416], [6.28, 5.552, 6.251], [3.852, 8.416, 7.22], [5.303, 1.534, 5.163], [3.381, 3.003, 6.011], [5.571, 2.79, 7.59], [1.128, 8.597, 5.351], [8.414, 2.56, 11.507], [5.718, 0.02, 5.611], [2.946, 6.941, 5.26], [3.214, 1.561, 18.631], [10.166, 3.867, 19.237], [6.368, 9.157, 22.143], [4.738, 9.936, 20.292], [1.002, 2.19, 19.674], [6.366, 3.911, 22.145], [7.822, 0.154, 20.358], [8.118, 3.584, 23.955], [8.118, 8.836, 23.956], [4.616, 5.025, 22.438], [4.983, 2.76, 20.093], [1.072, 10.08, 20.336], [9.815, 0.356, 19.566], [9.867, 9.159, 22.14], [1.124, 1.142, 23.903], [8.116, 10.274, 22.43], [10.143, 7.559, 18.302], [2.821, 2.992, 20.092], [6.57, 9.197, 19.269], [9.87, 1.184, 21.949], [4.618, 1.142, 23.902], [2.864, 3.912, 22.145], [3.201, 4.035, 18.335], [0.329, 3.277, 17.426], [4.618, 10.272, 22.431], [6.038, 4.332, 17.941], [1.115, 3.582, 23.963], [10.313, 7.621, 16.463], [3.216, 6.63, 17.016], [6.367, 6.435, 21.953], [2.866, 7.688, 23.535], [3.924, 9.675, 15.363], [2.866, 2.436, 23.53], [2.934, 6.045, 18.976], [9.867, 2.438, 23.531], [4.466, 5.318, 20.281], [1.478, 1.632, 17.517], [1.112, 8.836, 23.957], [1.117, 5.023, 22.438], [2.847, 9.191, 19.798], [9.678, 5.646, 18.517], [2.869, 1.189, 21.943], [8.885, 9.076, 18.888], [3.964, 8.507, 17.051], [4.613, 3.582, 23.959], [6.99, 2.154, 20.165], [4.887, 2.593, 17.969], [9.87, 3.908, 22.144], [8.11, 1.146, 23.9], [1.503, 7.507, 19.259], [1.123, 6.395, 23.907], [1.116, 10.275, 22.43], [6.436, 1.396, 18.45], [2.872, 6.438, 21.951], [2.865, 9.163, 22.148], [9.866, 6.434, 21.953], [8.119, 6.394, 23.908], [2.686, 9.686, 17.901], [6.349, 5.451, 19.568], [6.365, 1.185, 21.944], [4.618, 8.832, 23.956], [6.368, 7.686, 23.535], [4.099, 7.728, 19.119], [7.869, 4.329, 20.275], [9.867, 7.691, 23.532], [6.908, 7.281, 19.315], [8.913, 2.23, 19.341], [6.365, 2.437, 23.528], [8.119, 5.024, 22.435], [4.617, 6.392, 23.912], [5.741, 3.202, 13.922], [1.432, 4.706, 20.177], [2.247, 1.325, 15.628], [7.927, 2.619, 16.14], [6.839, 9.357, 14.692], [4.009, 0.801, 9.9], [0.005, 0.416, 17.724], [5.838, 9.099, 17.459], [4.761, 1.678, 16.178], [0.655, 1.397, 13.112], [9.611, 7.737, 13.142], [4.916, 5.151, 15.398], [0.525, 5.18, 15.527], [3.935, 8.459, 12.571]]}, "structure_after_r2SCAN": {"cell_angstrom": [10.5, 10.5, 29.0], "elements": "O Si O Si O O O O O O Si O Si O O O O Si O Si O O O Si O O Si O O O O Si Si Si O O Si O Si O O O O O O O Si Si Si O Si O Si Si O Si O O O O Si O Si Si O O O O O O Si O O Hf O O O O O O O Hf O O Hf O O Hf Hf Hf Hf O O O O O Hf O O O O O Hf O Hf Hf Hf O Hf O Hf Hf O O O Hf O Hf Hf O O O O Hf O O O O O O Hf O O Hf O O Hf O O Hf Hf O O O O Rb Rb Rb O O O Rb Rb Rb Rb Rb", "tags": "100011000101101101011011100110011111000111001110001001111000010000000100112112122211122211122211212112212121122112112112212212222112221121122211111111111111", "positions_angstrom": [[1.023, 3.211, 10.014], [8.499, 0.38, 6.26], [6.005, 5.307, 7.852], [9.253, 5.872, 6.795], [3.56, 2.89, 11.956], [6.902, 3.572, 9.742], [2.183, 1.842, 8.041], [8.112, 10.235, 7.703], [0.698, 2.908, 6.12], [6.793, 1.057, 9.526], [9.8, 2.844, 6.968], [7.612, 4.972, 12.046], [0.97, 1.852, 9.139], [5.594, 0.103, 7.234], [6.299, 6.762, 13.538], [1.107, 0.514, 10.044], [1.512, 9.627, 7.709], [7.04, 8.325, 10.65], [10.091, 1.973, 8.304], [9.697, 7.188, 9.519], [4.339, 4.05, 9.604], [7.318, 10.379, 5.248], [8.868, 3.402, 13.913], [6.287, 5.966, 12.182], [6.096, 7.004, 10.908], [7.854, 5.862, 5.963], [1.434, 7.113, 5.946], [0.14, 5.906, 9.926], [2.601, 8.676, 9.694], [1.994, 0.681, 5.68], [9.397, 4.352, 7.334], [1.165, 9.359, 10.381], [7.057, 2.214, 10.656], [3.796, 4.281, 11.143], [1.182, 9.177, 11.926], [5.914, 1.98, 11.766], [5.011, 2.874, 6.045], [5.503, 6.865, 5.745], [4.252, 7.87, 5.753], [6.42, 8.992, 9.232], [4.069, 0.73, 13.248], [4.873, 5.125, 11.965], [9.069, 6.907, 8.059], [4.816, 9.271, 5.037], [0.048, 8.556, 9.534], [8.481, 7.494, 10.496], [3.585, 0.141, 14.754], [2.5, 8.381, 8.101], [2.096, 2.129, 6.436], [8.59, 2.023, 6.238], [4.773, 2.231, 12.96], [5.71, 4.23, 5.464], [5.738, 3.947, 8.728], [0.786, 4.657, 10.741], [10.272, 4.403, 11.976], [8.732, 3.83, 12.414], [2.33, 5.061, 11.145], [1.685, 7.072, 7.565], [0.053, 6.23, 5.827], [9.991, 10.393, 5.954], [1.025, 9.971, 6.179], [7.133, 9.4, 11.777], [6.66, 10.376, 8.416], [6.28, 5.552, 6.251], [3.852, 8.416, 7.22], [5.303, 1.534, 5.163], [3.381, 3.003, 6.011], [5.571, 2.79, 7.59], [1.128, 8.597, 5.351], [8.486, 2.505, 11.386], [5.718, 0.02, 5.611], [2.946, 6.941, 5.26], [3.01, 0.744, 18.098], [9.964, 3.241, 18.789], [6.265, 8.34, 21.557], [4.646, 9.125, 19.685], [0.785, 1.433, 19.13], [6.262, 3.093, 21.559], [7.731, -0.59, 19.79], [8.015, 2.767, 23.37], [8.015, 8.019, 23.37], [4.513, 4.208, 21.852], [4.748, 1.868, 19.592], [0.937, 9.3, 19.724], [9.696, -0.309, 19.005], [9.763, 8.341, 21.554], [1.021, 0.325, 23.317], [8.013, 9.456, 21.844], [10.05, 6.868, 17.764], [2.657, 2.162, 19.574], [6.439, 8.556, 18.599], [9.767, 0.367, 21.363], [4.515, 0.325, 23.316], [2.761, 3.094, 21.559], [3.072, 3.194, 17.787], [0.142, 2.671, 16.941], [4.515, 9.455, 21.845], [6.095, 3.326, 17.743], [1.012, 2.765, 23.377], [10.243, 6.92, 15.922], [3.162, 5.794, 16.407], [6.264, 5.618, 21.367], [2.763, 6.871, 22.949], [3.658, 9.004, 14.723], [2.763, 1.618, 22.944], [2.855, 5.263, 18.381], [9.764, 1.621, 22.945], [4.373, 4.532, 19.705], [1.274, 1.044, 17.006], [1.009, 8.018, 23.371], [1.014, 4.206, 21.852], [2.724, 8.436, 19.148], [9.503, 4.99, 17.974], [2.766, 0.371, 21.357], [8.778, 8.395, 18.255], [3.821, 7.702, 16.388], [4.51, 2.765, 23.373], [6.792, 1.355, 19.574], [4.707, 1.805, 17.446], [9.767, 3.09, 21.558], [8.007, 0.328, 23.314], [1.41, 6.704, 18.681], [1.02, 5.578, 23.321], [1.012, 9.457, 21.844], [6.211, 0.424, 17.963], [2.768, 5.621, 21.365], [2.762, 8.346, 21.562], [9.763, 5.617, 21.367], [8.016, 5.577, 23.322], [2.534, 8.85, 17.255], [6.301, 4.8, 19.178], [6.262, 0.368, 21.358], [4.515, 8.015, 23.37], [6.265, 6.869, 22.949], [3.966, 6.952, 18.481], [7.909, 3.772, 19.787], [9.764, 6.873, 22.946], [6.747, 6.584, 18.638], [8.696, 1.563, 18.782], [6.262, 1.62, 22.942], [8.016, 4.207, 21.85], [4.514, 5.574, 23.326], [5.263, 3.038, 14.19], [1.306, 3.929, 19.629], [2.119, 0.757, 15.14], [8.044, 1.792, 15.934], [6.599, 9.352, 14.416], [4.09, 0.457, 10.324], [-0.211, -0.172, 17.113], [5.684, 8.304, 16.798], [4.694, 0.724, 15.765], [0.597, 1.309, 12.866], [9.557, 7.593, 13.357], [6.625, 5.092, 15.56], [0.826, 4.562, 15.079], [3.543, 7.708, 12.35]]}, "run_times": ["melt and quench of 2 cells with the learned potential PET-MAD, 64 runs (156 atoms): 2,021 to 5,232 s each on 4 vCPUs (AMD EPYC, Intel Xeon).", "r²SCAN relaxation, 121 runs (156 atoms): 140 to 1,164 s each on 16 vCPUs (AMD EPYC, Intel Xeon).", "HSE06 single point, 4 runs (156 atoms): 389 to 1,005 s each on 16 vCPUs (AMD EPYC, Intel Xeon)."]}